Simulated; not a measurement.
{"step": "Rh(acac)(CO)2* → Rh(CO)2* + acac*", "covered_by": "O*, 16 in the cell, or 10.2 a nm²", "abbreviations": {"acac": "acetylacetonate, C5H7O2"}, "face": "Rh(111)", "about": "Part of a network of reactions for the thermal atomic layer deposition of Rh on itself. The slab was cut from the crystal at rev-vdW-DF2's lattice (a = 3.811 Å), and is 6.6 Å thick, with its lowest 50% of atoms held. In rev-vdW-DF2's tests of this slab with Cl, CO and an adatom, a finer k-mesh than the energies' moved an energy of adsorption by up to 0.01 eV (0.6%), a wider cell (where the site was the same) by 0.04 eV (2.1%), and more held layers by 0.06 eV (3.0%), where the percentages are of those energies' mean size. The clean slab has no moment in rev-vdW-DF2, but r²SCAN+rVV10 has a magnetic state that is 3 meV an atom lower, which isn't used.", "method": "Plane-wave PAW DFT in our DFT code. rev-vdW-DF2 made the structures and vibrations, from starts that learned potentials proposed, and r²SCAN+rVV10, optB88-vdW and RPBE are single points on those structures. optB88-vdW is close kin to rev-vdW-DF2, so their agreement shows little. RPBE has no dispersion, so it binds large fragments too weakly, to the slab and to each other. A star marks what is adsorbed. Energies are electronic, with no zero-point energy unless they say so. PET-MAD ran with D3 dispersion. The slab is Rh100, with its lowest 50 atoms held, in a cell of 1.57 nm² by 25 Å, with a dipole correction. Its k-mesh is 2×2 shifted for structures and 3×3 for energies, which are extrapolated from a Gaussian smearing of 0.2 eV. Each energy had a search for lower electronic states. rev-vdW-DF2's also tested for a magnet, and the other methods have spin only where it found one. In a bond or a structure the slab's atoms are marked (s) and the layer's (l), and z is from the slab's highest atom under the layer alone. Atoms count as bonded within 1.22 times the sum of their covalent radii plus 0.1 Å, and hollows of different stacking aren't told apart. Wavenumbers are with the slab held still, so by the reduced mass the stretch of a bond to one of its atoms is too low, by up to about half where that atom is much the lighter. The layer is held still too, so the stretch of a heavy atom's bond to one of its light atoms can be several times too low. The layer's copies are spectators, and whatever the equation names is added to them. Every structure has that same count, which stay whole on the slab but are arranged anew, and its energy is taken against the layer alone, as its own search arranged it, which needn't be the lowest way. What is added can squeeze the spectators into the rest of a small cell, which can cost more than on a wide face at this coverage. Only a metal atom that is added, bare or in a complex, may bond to spectators, and not if one of its ligands is their like. Any other bond to one counts as another species, and so as another step. Whether such a layer would form, or last at a process's temperature, isn't tested here. Each reactant and product is at its lowest found, in a cell of its own with the whole layer. But Rh(acac)(CO)2* was sought by landing the free molecule, so a lower form may lie behind a barrier. A path may pass through such a form, and the values still count from the given one.", "the_layer_alone_in_rev-vdW-DF2": {"copies_by_their_bonds": {"O to 3 Rh": 16}}, "search": "The learned potential PET-MAD began 32 scans, tried tops in 128 further arrangements of the spectators, and refined the lowest. DFT tried 1 of its lowest paths, and a lower one may exist. Moves between sites, of the spectators too, are taken to be faster than the step.", "known_errors": ["Against 15 barriers of small molecules on Ru, Rh, Ir and NiAl, derived from measurements (three are those of functionals that match molecular beams, one of them RPBE), the mean absolute error was 0.41 eV (46% of the mean size) in rev-vdW-DF2, 0.50 (55%) in r²SCAN+rVV10, 0.35 (39%) in optB88-vdW and 0.16 (18%) in RPBE. On average rev-vdW-DF2 put the 7 from the gas 0.56 eV (77%) too low, the 5 splittings on the surface 0.29 eV (31%) too low and the 3 recombinations 0.28 eV (22%) too high. In rev-vdW-DF2, 29 differences between them of over 0.2 eV (0.87 on average) were 58% off, and 86% had the right sign. So rev-vdW-DF2 missed our pass mark (0.2 eV and 25%, with differences under 50% off and 85% right in sign). RPBE met it. Trends between faces are barely tested. No measured case had a halogen, a precursor or a large ligand, or was on Mo or a silicide.", "In all 26 whole reactions that were checked against tabulated enthalpies (of metal halides, carbonyls and RuO₄), all four methods put the way from the gaseous precursor to the film too far uphill, by a mean 1.6 to 1.9 eV a molecule (47% to 57% of the mean size). Their spread doesn't show this error, and how it's shared among the steps is unknown.", "That check is of clean faces. Among spectators only two values were checked, water's binding among O on Ru and CO's barrier to burning among O on Rh (with 0.44 of a layer, against the measured 0.5), and the mean absolute error was 0.18 eV (20% of the mean size) in rev-vdW-DF2, 0.33 (37%) in r²SCAN+rVV10, 0.18 (21%) in optB88-vdW and 0.27 (30%) in RPBE. These are too few for a pass.", "A lower arrangement may exist. A fragment that is no step's reactant has seldom had such a start.", "Of 161 random states and tops on covered faces, a search twice as long from another seed found one lower by over 0.1 eV for 29 (18%), by 1.12 eV at most, and only a higher one for 25. It found one for 1 of the 2 that had none.", "In 14 random cases with no spin in the narrower cells, VASP's r²SCAN+rVV10 gave the saddles' heights over their two ends within 0.008 eV of this program's on average (1.0% of their mean size), and 0.04 eV at worst."], "outcome": "The top is a saddle that was converged on DFT's forces, with a negative curvature along its mode. DFT relaxations from its two sides gave the structures before and after it. Those could stop at 0.05 eV/Å, so either may be a shelf and no true minimum.", "top_above_the_reactants_eV": {"covered": {"rev-vdW-DF2": 0.73, "r²SCAN+rVV10": 0.25, "optB88-vdW": 0.85, "RPBE": 1.65, "range": "1.40 eV, 161% of their mean size (0.60 eV without RPBE)"}, "clean": {"rev-vdW-DF2": 0.96, "r²SCAN+rVV10": 0.95, "optB88-vdW": 0.98, "RPBE": 0.9}}, "top_above_the_free_molecule_eV": {"covered": {"rev-vdW-DF2": -0.36, "r²SCAN+rVV10": -1.14, "optB88-vdW": -0.56, "RPBE": 2.23, "range": "3.37 eV, 314% of their mean size (0.78 eV without RPBE)", "signs": "differ, but only by RPBE's"}, "clean": {"rev-vdW-DF2": -2.31, "r²SCAN+rVV10": -2.99, "optB88-vdW": -2.29, "RPBE": 0.23}}, "rates": {"about": "By transition-state theory, at kT/h over the highest in free energy of the top and the two sides, with no tunnelling, diffusion or count of equivalent paths. Where two fragments meet, a constant is per site, and is to be multiplied by both coverages. The adsorbate's atoms vibrate harmonically on a rigid slab, with imaginary modes and those under 50 cm⁻¹ raised to that, which understates the entropy of what is loosely bound. They leave out the layer's own vibrations and the entropy of its arrangements. The products apart have no energy here, so no rise to them is counted.", "°C": [200, 300, 400], "forward": {"rev-vdW-DF2_zero_point_change_to_the_top_eV": -0.08, "rev-vdW-DF2_prefactor_over_the_top_at_300_°C_per_s": "6.0e+12", "log10_rate_constant_per_s": {"rev-vdW-DF2": [5.8, 7.1, 8.0], "r²SCAN+rVV10": [10.9, 11.3, 11.6], "optB88-vdW": [4.5, 6.0, 7.1], "RPBE": [-4.0, -1.0, 1.1], "range": [14.9, 12.3, 10.5], "range_without_RPBE": [6.4, 5.3, 4.5]}}, "from_the_gas": {"about": "Of an ideal gas that is trapped at every collision, and then either leaves or takes this step, on 15 sites a nm². It assumes a free way to where the path begins, which may be a ready hole in the layer, so the real chance may be orders of magnitude lower.", "collisions_per_site_and_s_at_10_Pa": [5000.0, 4600.0, 4200.0], "log10_chance_per_collision_if_the_way_in_is_free": {"rev-vdW-DF2": [-1.7, -2.2, -2.6], "r²SCAN+rVV10": [0.0, 0.0, 0.0], "optB88-vdW": [-0.1, -0.6, -1.2], "RPBE": [-29.2, -25.0, -21.9], "range": [29.2, 25.0, 21.9], "range_without_RPBE": [1.7, 2.2, 2.6]}}}, "in_rev-vdW-DF2": {"apart": {"Rh(acac)(CO)2*": "it lies clear of the slab"}, "along_the_path": {"before": {"eV_against_the_top_on_the_structures_mesh": -0.33, "parting_Rh1–O7_Å": 2.17, "bonded": "Rh to 1 Rh; O to 1 Rh; C to 1 Rh; Rh to a spectator's O"}, "top": {"eV_against_the_top_on_the_structures_mesh": 0.0, "parting_Rh1–O7_Å": 2.63, "bonded": "Rh to 1 Rh; O to 1 Rh; C to 1 Rh; Rh to a spectator's O"}, "after": {"eV_against_the_top_on_the_structures_mesh": -0.09, "parting_Rh1–O7_Å": 3.4, "bonded": "Rh to 2 Rh; O to 1 Rh; C to 1 Rh; Rh to a spectator's O"}}, "at_the_top": {"bonds_to_the_slab_Å": {"Rh1–Rh(s)": [2.66], "O7–Rh(s)": [2.13], "C8–Rh(s)": [2.16]}, "own_bonds_Å": {"C2–C6": 1.49, "C6–O7": 1.27, "C6–C8": 1.47, "C8–C10": 1.54, "C10–C11": 1.51, "C10–O15": 1.22, "Rh1–C16": 1.85, "C16–O17": 1.15, "Rh1–C18": 1.85, "C18–O19": 1.15}, "bader_charge_e": 0.4, "bader_charges_e": {"Rh1": 0.64, "C2": 0.01, "C6": 0.8, "O7": -1.08, "C8": -0.15, "C10": 0.98, "C11": -0.0, "O15": -1.1, "C16": 1.06, "O17": -1.07, "C18": 1.01, "O19": -1.08}, "work_function_eV": {"the_layer_alone": 6.56, "with_it": 5.62}, "wavenumbers_cm-1": "33i 31 46 54 63 71 77 91 102 106 118 122 140 153 154 199 241 253 348 349 387 447 463 469 478 481 540 567 605 637 753 872 943 960 967 994 1043 1092 1170 1268 1328 1331 1383 1405 1416 1418 1456 1662 2009 2057 2927 2945 2989 3009 3021 3057 3066", "to_the_nearest_spectators_Å": ["Rh1–O(l) 2.08", "H9–O(l) 2.43", "H13–O(l) 2.55"], "structure_Å": "Rh1 0.00 0.00 2.26; C2 -4.36 0.27 3.44; H3 -3.90 0.59 4.39; H4 -5.40 0.61 3.42; H5 -4.31 -0.83 3.37; C6 -3.57 0.90 2.34; O7 -2.59 0.24 1.86; C8 -3.76 2.33 2.02; H9 -4.76 2.67 2.30; C10 -2.73 3.12 2.85; C11 -3.18 4.49 3.30; H12 -3.57 4.38 4.32; H13 -3.98 4.91 2.67; H14 -2.32 5.17 3.33; O15 -1.68 2.63 3.23; C16 1.18 0.50 3.59; O17 1.96 0.78 4.38; C18 -0.14 -1.68 3.02; O19 -0.19 -2.71 3.52; Rh(s) 0.39 0.36 -0.35; Rh(s) -2.32 0.42 -0.24; Rh(s) -3.63 2.69 -0.11; O(l) 0.26 1.73 1.12; O(l) -6.20 4.22 1.09; O(l) -5.00 6.58 1.04"}}, "notes": ["Rh(acac)(CO)2* is bound differently on the clean face (Rh to 3 Rh; C to 1 Rh (×4); O to 1 Rh), so the two faces' values are of unlike states.", "In RPBE the reactant lies above the free molecule at this structure, so barriers and rates from that state mean little there."], "doubts": ["The barrier to getting through the layer from the gas has no estimate here, and may be what limits this step."], "run_times": ["a search for a fragment's layers with the learned potential PET-MAD (133 atoms): 1,316 s on 16 vCPUs (AMD EPYC).", "anneals by molecular dynamics, and relaxations with a learned potential, and not DFT (116 atoms): 147 s on one shared H100.", "relaxations with a learned potential, and not DFT (116 atoms): 1 s on one shared H100.", "rev-vdW-DF2 relaxation of a slab in our DFT code, 4 runs (116 atoms): 80 to 96 s each on 16 vCPUs (AMD EPYC).", "rev-vdW-DF2 single point on a slab in our DFT code, with a search for lower electronic states, 3 runs (116 atoms): 46 to 789 s each on 16 vCPUs (AMD EPYC).", "a search for a fragment's poses with the learned potential PET-MAD (119 atoms): 940 s on 16 vCPUs (AMD EPYC).", "a search for a step's saddles with the learned potential PET-MAD, 2 runs (119 to 135 atoms): 2,220 to 6,263 s each on 16 vCPUs (AMD EPYC).", "a search for a fragment's poses among spectators with the learned potential PET-MAD (135 atoms): 719 s on 16 vCPUs (AMD EPYC).", "rev-vdW-DF2 search for a saddle and its ends in our DFT code, with the learned potential PET-MAD choosing the steps (135 atoms): 1,333 s on 16 vCPUs (AMD EPYC).", "r²SCAN+rVV10 single point on a slab in our DFT code, with a search for lower electronic states, 2 runs (116 to 135 atoms): 272 to 611 s each on 16 vCPUs (AMD EPYC).", "optB88-vdW single point on a slab in our DFT code, with a search for lower electronic states, 2 runs (116 to 135 atoms): 91 to 187 s each on 16 vCPUs (AMD EPYC).", "RPBE single point on a slab in our DFT code, with a search for lower electronic states, 2 runs (116 to 135 atoms): 90 to 140 s each on 16 vCPUs (AMD EPYC, Intel Xeon).", "a run of our DFT code that needed more memory (135 atoms): 1,342 s on 16 vCPUs (AMD EPYC).", "rev-vdW-DF2 single point on a slab in our DFT code, with a search for lower electronic states (135 atoms): 600 s on 32 vCPUs (AMD EPYC).", "rev-vdW-DF2 force constants of an adsorbate by finite differences in our DFT code, 4 runs (135 atoms): 1,344 to 1,818 s each on 16 vCPUs (AMD EPYC)."]}